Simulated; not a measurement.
{"formula": "W7MoSe16", "space_group": "P-6m2", "property": "point defect", "of": {"defect": "interstitial H"}, "method": {"name": "DD-RSH-CAM supercell at one k-point, with the atoms held where r²SCAN+rVV10 left them after a search in PBEsol, and corrected for its size", "program": "VASP 6.6.1, with our DFT code for the band gap and the permittivities, and pydefect 0.10.1 for the correction", "known_error": "This sort of defect wasn't checked systematically, but donors' levels deeper than 0.1 eV were 0.4 eV from measured ones on average, and anion vacancies' 0.2 eV."}, "notes": ["Charges from +1 to −1 were calculated, in a supercell of 72 atoms whose images lie 11.4 Å apart. There, at one mean-value k-point, away from Γ, VASP relaxed 13 defect structures with PBEsol, and then, with r²SCAN+rVV10, the best at each charge that the defect held. A relaxation stops, often at its first step in the second functional, once it is predicted to gain under 4 meV more in the first or 8 meV in the second, and that gain is counted. One that runs out of steps may have up to 50 meV left. The size correction (after Kumagai and Oba) uses a static permittivity of 6.4 to 14.8 by axis.", "Only its likeliest places were calculated, so a lower one may have been missed. Only the nearest neighbours are listed, so longer bonds may be left out."], "caution": "The crystal's structure or ground state is in some doubt; see the notes after the results.", "values": {"host_band_gap_eV": 1.47, "stable_charges": [1, 0], "transition_levels": [{"charges": "+1/0", "above_valence_band_eV": 1.16, "below_conduction_band_eV": 0.31}]}, "structure": {"cell": {"a": 6.602, "c": 13.143}, "sites": [["W", "1a", 0, 0, 0], ["W", "3j", 0.5, 0.5, 0], ["W", "3k", 0.8327, 0.1673, 0.5], ["Mo", "1d", "1/3", "2/3", 0.5], ["Se", "2g", 0, 0, 0.3737], ["Se", "2h", "1/3", "2/3", 0.1267], ["Se", "6n", 0.5001, 0.4999, 0.3734], ["Se", "6n", 0.8333, 0.1667, 0.1267]], "relaxed_in": "r²SCAN+rVV10", "starting_structure": "an ordered model of a disordered alloy, made by putting other elements into a structure from the Materials Project or the Crystallography Open Database and relaxing it with the learned potential PET-OMat"}, "ground_state": {"method": "r²SCAN+rVV10", "program": "our DFT code", "energy_above_hull_meV_per_atom": 0, "magnetic_order": "none"}, "notes_on_the_results": {"notes": ["VASP then ran DD-RSH-CAM on four of the defect's structures and on the perfect cell, with the atoms held. Those are the states that were stable in r²SCAN or might become so, and the hybrid hasn't tested any other charge. The valence-band top is the perfect cell's highest level, moved by r²SCAN's step from its k-point to the true top, and the gap of 1.5 eV is DD-RSH-CAM's by our DFT code. These values leave out spin–orbit coupling, which narrows the ground state's gap by 0.07 eV. DD-RSH-CAM's share of exact exchange falls from 100% at short range to 8% at long range, which is the inverse of the crystal's electronic permittivity, and is half way between at 0.4 Å. Where a band edge is made of d levels whose shell isn't full, DD-RSH-CAM's gap can be far too wide: by 1 to 3 eV in the monoxides from MnO to NiO (Liu et al., 2020, J. Phys.: Condens. Matter 32, 015502). In our tests it is 0.7 eV too wide in TiO₂, whose shell is empty, and in LiCoO₂, whose cobalt has no moment, it is 6.5 eV where HSE06 gives 4.2.", "As the Fermi level rises through the gap, the defect's charge goes from +1 to 0. (+1/0) lies 1.16 eV above the valence-band top and 0.31 eV below the conduction-band bottom. No negative state was found to be stable in the gap (though the crossing (0/−1) lies only 0.02 eV inside the conduction band).", "Counting from the valence-band top, the study from r²SCAN+rVV10's energies, in HSE06's gap of 1.5 eV, has (+1/0) at 1.12 eV; (0/−1) at 1.37 eV. That puts (+1/0) 0.36 eV and (0/−1) 0.11 eV below HSE06's conduction-band bottom.", "At a charge of +1, it has 3 W at 1.92 Å. At a charge of 0, with one unpaired electron and 58% of the atoms' spin on one W, it has 3 W at 1.91 to 2.08 Å.", "The remaining notes are on the crystal's structure and ground state.", "At its size, the gap in r²SCAN+rVV10 is typically 20 to 40% too narrow, by our tests, and can be under half the real one."]}, "run_times": {"this_property": ["Our DFT code, r²SCAN DFPT permittivity and Born charges with their ground state (24 atoms, 75 k-points, further k-points of its own for the field's response): 4.0 min on 4 vCPUs (AMD EPYC 9R45).", "Our DFT code, RPA@r²SCAN dielectric matrix at one q-point with its ground state (24 atoms, 4 k-points, 2,069 empty bands, 150 eV screening cutoff): 87 s on 16 vCPUs (AMD EPYC).", "Our DFT code, DD-RSH-CAM single point (24 atoms, 32 k-points): 3.7 min on 16 vCPUs (AMD EPYC).", "Our DFT code, DD-RSH-CAM's screened stand-in single point with band energies (24 atoms, 32 k-points, bands at 3 k-points): 3.0 min on 32 vCPUs (AMD EPYC).", "Our DFT code, r²SCAN single point, 2 runs (24 atoms): 18 s (32 k-points) and 41 s (108 k-points) on 4 vCPUs (AMD EPYC 9R45).", "Our DFT code, r²SCAN single point with band energies (24 atoms, 32 k-points, bands at 40 k-points): 27 s on 16 vCPUs (AMD EPYC).", "Our DFT code, r²SCAN single point with band energies, 3 runs (24 atoms): from 33 s (32 k-points, bands at 8 k-points) to 36 s (75 k-points, bands at 4 k-points) on 4 vCPUs (AMD EPYC), summing to 1.7 min.", "Our DFT code, HSE06 single point with band energies (24 atoms, 32 k-points, bands at 2 k-points): 2.4 min on 32 vCPUs (AMD EPYC).", "Our DFT code, r²SCAN DFPT Γ-point phonons, permittivity and Born charges with their ground state (24 atoms, 75 k-points, further k-points of its own for the field's response): 4.9 min on 16 vCPUs (AMD EPYC).", "pydefect, finite-size charge corrections, 18 runs: 2 to 4 s each on 4 vCPUs (AMD EPYC), summing to 45 s.", "Its runs, timed or not, include those on the perfect crystal, and the semilocal search for the defect's structures."]}}